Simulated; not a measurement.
{"formula": "Rb3CaMg2Br9", "space_group": "P-3m1", "property": "orbital make-up of the electronic states", "method": {"name": "r²SCAN+rVV10, with Löwdin's projections of the states", "program": "our DFT code", "known_error": "In our tests on 61 crystals, our DFT code and VASP agreed within 0.05 eV on a centre and 1 point on a share nine times in ten, but another choice of orbitals often changes a share by 10 to 60% of itself, and typically moves a centre by 0.1 eV, or by 0.3 for an early metal's d and 0.7 for a metal's p."}, "notes": ["Our DFT code projects the states on free atoms' orbitals, made orthogonal by Löwdin's method, and our own script averages over energy, so counts and shares are approximate.", "A shell's centre is the mean energy of the middle 80% of its filled states, over all its element's atoms, and its marks are the means around their 10% and 90% points. Its count includes its share of the bonds, so a formally empty shell has one too.", "Energies are from the valence-band top, and states are counted down to −17 eV. A shell may have gaps between its marks, so its centre is a mean and needn't be a level. Weight in a distant band can pull a mark far out, and the centre too.", "The shares of the highest filled and the lowest empty state are means over any states that are degenerate with them. Those within 0.3 eV can differ, since a flatter band nearby can outweigh that state.", "The empty d shell of Ca is projected on for the shares, and not for the counts.", "The d shell of Ca is wide enough to take in part of the neighbours' states, so its weight in the filled states can be too high.", "These states are calculated without spin–orbit coupling, which would split Br 4p and Rb 4p.", "The remaining notes are on the crystal's structure and ground state.", "The gap of a halide in r²SCAN+rVV10 is typically 25 to 35% too narrow, by our tests."], "caution": "Some of these results are doubtful; see the notes after them.", "structure": {"cell": {"a": 7.629, "c": 9.369}, "sites": [["Rb", "1a", 0, 0, 0], ["Rb", "2d", "1/3", "2/3", 0.3289], ["Ca", "1b", 0, 0, 0.5], ["Mg", "2d", "1/3", "2/3", 0.8401], ["Br", "3e", 0.5, 0, 0], ["Br", "6i", 0.172, 0.828, 0.6756]], "relaxed_in": "r²SCAN+rVV10", "starting_structure": "a calculated one from the Alexandria database"}, "values": {"filled_shells": {"Rb 4p": {"electrons_per_atom": 6.0, "centre_eV": -9.43, "lower_mark_eV": -9.5, "upper_mark_eV": -9.4}, "Br 4p": {"electrons_per_atom": 5.8, "centre_eV": -1.39, "lower_mark_eV": -2.8, "upper_mark_eV": -0.4}}, "shares_within_0.3_eV_of_the_valence_band_top_percent": {"Br 4p": 99}, "shares_within_0.3_eV_of_the_conduction_band_bottom_percent": {"Br 4p": 5, "Ca 3d": 1, "the rest": 94}, "shares_of_the_highest_filled_state_percent": {"Br 4p": 100}, "shares_of_the_lowest_empty_state_percent": {"Br 4p": 3, "Ca 3d": 1, "the rest": 97}}, "ground_state": {"method": "r²SCAN+rVV10", "program": "our DFT code", "energy_above_hull_meV_per_atom": 26, "magnetic_order": "none"}, "notes_on_the_results": {"notes": ["The highest energy at which Rb 4p holds most of the states is −9.37 eV, and the next band begins 5.05 eV above that.", "The rest of the states lies in shells that aren't named, such as most elements' outer s, or in no orbital, as between the atoms. At the conduction-band bottom it is so large that the named shells are a poor description. Most metals' empty p shells aren't projected on, so their neighbours' counts and shares take in part of that weight."]}, "run_times": {"this_property": ["Our DFT code, r²SCAN+rVV10 single point with density of states, 2 runs (15 atoms, 48 k-points, 486-point k-mesh for the density of states): 26 to 29 s each on 16 vCPUs (Intel Xeon).", "Of these, the runs added for the analysis of the shells (methods run: r²SCAN+rVV10) used 7.7 vCPU-minutes.", "Of these, the runs added for the analysis of the band edges (methods run: r²SCAN+rVV10) used 6.9 vCPU-minutes.", "A calculation may also rest on runs that weren't added for it."]}}